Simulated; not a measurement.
{"formula": "Rb4IrO6", "space_group": "R-3c", "property": "electric field gradients and quadrupole couplings", "method": {"name": "r²SCAN", "program": "dft", "known_error": "These runs use the DFT code's usual PAW data, as the ground state did."}, "notes": ["The gradients are for atoms at rest. Vzz is the tensor's principal value of largest size. A coupling is the size of eQVzz/h, for the isotope's tabulated quadrupole moment Q (Stone, IAEA, INDC(NDS)-0833, 2021). A site's number counts its element's sites in the structure's order.", "Spin–orbit coupling is left out, which can move the gradients at and beside Ir. In our tests it moved some heavy elements' by next to nothing, and Bi's in Bi₂Se₃ by over half.", "The gradient at Ir depends on how its open d shell is filled, which spin–orbit coupling, left out here, can change. In our tests on four salts of Fe with nearly degenerate d orbitals, the splittings were mostly 1.6 to 3 times too large.", "The remaining notes are on the crystal's structure and ground state.", "Without a U, r²SCAN can turn an insulating oxide or halide with moments into a metal.", "The magnetic orders were compared without spin–orbit coupling, which is strong on Ir, and can change which is lowest.", "r²SCAN can give a metal moments that are too large, or that the real one lacks, and can choose the wrong order."], "caution": "Some of these results are doubtful; see the notes after them.", "structure": {"cell": {"a": 10.463, "c": 13.44}, "sites": [["Rb", "6a", 0, 0, 0.25], ["Rb", "18e", 0.3574, 0, 0.25], ["Ir", "6b", 0, 0, 0], ["O", "36f", 0.0146, 0.1535, 0.4188]], "relaxed_in": "r²SCAN", "starting_structure": "a calculated one from the Alexandria database"}, "values": {"sites": {"Rb1": {"Vzz_1e21_V_per_m2": -14.7, "asymmetry": 0.05, "isotope": "87Rb", "quadrupole_coupling_size_MHz": 47.3, "highest_NQR_line_MHz": 23.7}, "Rb2": {"Vzz_1e21_V_per_m2": -7.32, "asymmetry": 0.11, "isotope": "87Rb", "quadrupole_coupling_size_MHz": 23.6, "highest_NQR_line_MHz": 11.8}, "Ir": {"Vzz_1e21_V_per_m2": 22.7, "asymmetry": 0.16, "Vzz_axis": "towards a neighbouring O", "isotope": "191Ir", "quadrupole_coupling_size_MHz": 448, "highest_NQR_line_MHz": 225}, "O": {"Vzz_1e21_V_per_m2": -7.15, "asymmetry": 0.62, "isotope": "17O", "quadrupole_coupling_size_MHz": 4.43, "highest_NQR_line_MHz": 1.25}}}, "ground_state": {"method": "r²SCAN", "program": "dft", "energy_above_hull_meV_per_atom": 22, "magnetic_order": "ferromagnetic", "kind_of_order_is_decided_in_this_method": false}, "notes_on_the_results": {"notes": ["By Löwdin's projections in the DFT code, Ir's d orbitals hold 6.41 electrons, and dxy + dx²−y² − (dxz + dyz)/2 − dz² is +0.27, with z along the axis of Vzz. These counts move charge from anions to cations, so they compare only between sites with like neighbours, and to about 0.03 electron. A positive imbalance makes Vzz more positive, but uneven p orbitals, which aren't counted, often outweigh it.", "The gradient at Ir is less sure than the known error says.", "At Rb1, Rb2 and O, a coarser mesh of k-points may change the gradient by up to a quarter, or by 0.04 × 10²¹ V/m² where it is small.", "The gradients are those of the magnetic state, whose order, uneven filling of the orbitals or slight distortion can give a site a gradient or an asymmetry that the structure's symmetry forbids. Where it makes a site's atoms differ, the largest is given. Vzz runs from −7.32 to −6.88 at Rb2 and from −7.15 to +3.97 at O. An NQR line leaves out the hyperfine field of that order, which would split it.", "The remaining notes are on the crystal's structure and ground state.", "The magnetic order is undecided, since the lowest states are too close to rank with confidence.", "A distortion to a lower symmetry strains the crystal by up to 0.5% and shifts atoms by up to 0.04 Å, which is averaged out in the structure that is given.", "The ground state's Fermi level lies about 0.2 eV above a gap of about 0.3 eV, with 2 electrons between them for every 22 atoms.", "We don't give the band gap with spin–orbit coupling, which is in doubt."]}, "run_times": {"this_property": ["r²SCAN single point with electric field gradients (22 atoms, 432 k-points, spin-polarised): 2.4 min on 16 vCPUs (Intel Xeon).", "r²SCAN single point with electric field gradients on a coarser k-mesh as a check (22 atoms, 240 k-points, spin-polarised): 3.0 min on 16 vCPUs (Intel Xeon).", "r²SCAN single point (22 atoms, 240 k-points, spin-polarised): 3.4 min on 16 vCPUs (Intel Xeon).", "Together these used 2.3 vCPU-hours."]}}